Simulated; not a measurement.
{"formula": "Y2MnCo3Ge4", "space_group": "P-4m2", "property": "magnetic ground state among collinear orders", "method": {"name": "r²SCAN", "program": "dft", "known_error": "On metals of V to Ni other than oxides and halides in our tests, it told rightly whether a magnet has a net moment or is an antiferromagnet in 82 of 96, made strong magnets' net moments 14% too large on average, and gave moments to 13 of 22 that have no magnetic order. Its competing phases and elements may have used any of our builds. Put on one zero, their energies agreed within 0.13 meV per atom in nine of ten, but about one magnetic run in fifty ended in another state."}, "notes": ["The moments are spins alone, and a site's is that within a sphere whose radius is about 0.4 of its atom's shortest bond.", "A label such as Co1 counts that element's sites, in the structure's order.", "r²SCAN puts the magnetic metals Cr, Fe and Co too low in energy beside many of their compounds, so one that has been made can seem unstable, most of all where that element is among its competing phases.", "Plain r²SCAN's moments in the antiferromagnetic metals that we tested were about right where the measured ones are large, but 1 to 2 μB too high where those are about 2 μB or less. Plain r²SCAN also gives moments, small or large, to many metals that have no magnetic order."], "caution": "Some of these results are doubtful; see the notes after them.", "values": {"magnetic_order": "antiferromagnetic", "kind_of_order_is_decided_in_this_method": true, "net_moment_μB_per_formula_unit": 0.0, "site_moments_μB": {"Mn": [3.65, -3.65], "Co1": [1.75, -1.75], "Co2": [0.15, -0.15], "Ge3": [0.05, -0.05]}, "list_of_orders": [{"order": "the ground state's order (spins opposed in none of the Co1–Mn pairs at 2.85 Å, none of the Mn–Mn pairs at 4.02 Å and all at 10.08 Å)", "energy_meV_per_magnetic_atom": -7.0}, {"order": "parallel spins", "energy_meV_per_magnetic_atom": 0}, {"order": "spins opposed in half of the Co1–Mn pairs at 2.85 Å, half of the Mn–Mn pairs at 4.02 Å and none at 10.08 Å", "energy_meV_per_magnetic_atom": 10.3}, {"order": "spins opposed in all of the Co1–Mn pairs at 2.85 Å, none of the Mn–Mn pairs at 4.02 Å and all at 10.08 Å (1.2 μB on Co)", "energy_meV_per_magnetic_atom": 59}]}, "structure": {"cell": {"a": 4.021, "c": 10.103}, "sites": [["Y", "2g", 0, 0.5, 0.2648], ["Mn", "1a", 0, 0, 0], ["Co", "1b", 0.5, 0.5, 0], ["Co", "2g", 0, 0.5, 0.6197], ["Ge", "1c", 0.5, 0.5, 0.5], ["Ge", "1d", 0, 0, 0.5], ["Ge", "2g", 0, 0.5, 0.8483]], "relaxed_in": "r²SCAN", "starting_structure": "a calculated one from the Alexandria database"}, "ground_state": {"method": "r²SCAN", "program": "dft", "energy_above_hull_meV_per_atom": 58}, "notes_on_the_results": {"notes": ["By their coarse meshes of k-points, the list's energies can be several meV off.", "Spins are parallel out to 8.99 Å, and opposed in all of the Co1–Co1 pairs at 10.10 Å and in all of the Mn–Mn pairs at 10.10 Å. The spins form alternating (001) layers, 10.1 Å apart.", "This is the lowest state found from nine collinear starts. The list's distances and energies, per magnetic atom, are from rougher runs with fewer k-points, on the structure relaxed from parallel spins. With the two compared states relaxed and with the full k-points, this state lies 11.1 meV per magnetic atom below parallel spins. The list leaves out further states, from +10.6 up. The atoms that count as magnetic here are all of the Mn and 1/3 of the Co."]}}